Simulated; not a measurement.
{"series": "The size of Sc on a site of Co in metals", "what_changes": "the host", "about": "These values are gathered from the members' own records, and the series may have further members that aren't given here. A pair of members is compared in the methods that have both. The methods disagree on it if two put it in opposite orders, each by more than any stated margin, and it's otherwise too close to tell if one is within that margin. Signs are counted likewise. A percentage is null where the mean size is within the margin. Agreement between methods doesn't show that they're right.", "quantities": [{"quantity": "the relaxation volume, in Å³", "methods_and_checks": ["Plane-wave PAW DFT, from supercells' stresses, with each method on its own lattice. On about 4×4×4 k-points the main method (PBEsol, or RPBE in Fe, Co and Ni) missed 63 measured volumes of solutes and vacancies in elemental metals by just over 25% of their mean size on average, with every clear sign right, which narrowly fails a mark that was set beforehand. It was worst in iron and for both vacancies that were checked, whose contractions came out about twice the measured ones. No compound was checked. The series' departures from straight lines depend on the k-mesh, and are unsure."], "members": [{"member": "B20 CoSi", "PBEsol": 13.1, "r²SCAN": 13.9, "RPBE": 14.2}, {"member": "fluorite-type CoSi2", "PBEsol": 14.6, "r²SCAN": 15.9, "RPBE": 16.2}], "agreement": {"margin": 0.7, "all methods": {"on_each_member's_sign": {"agree": 2, "disagree": 0}, "on_each_pair's_order": {"agree": 1, "disagree": 0}}, "r²SCAN against PBEsol": {"on_each_member's_sign": {"agree": 2, "disagree": 0}, "on_each_pair's_order": {"agree": 1, "disagree": 0}, "mean_difference": 1.05, "mean_absolute_difference_as_percent_of_the_mean_size": 7.6, "mean_absolute_difference_in_changes_between_members_as_percent_of_their_mean_size": 33.3}, "RPBE against PBEsol": {"on_each_member's_sign": {"agree": 2, "disagree": 0}, "on_each_pair's_order": {"agree": 1, "disagree": 0}, "mean_difference": 1.35, "mean_absolute_difference_as_percent_of_the_mean_size": 9.7, "mean_absolute_difference_in_changes_between_members_as_percent_of_their_mean_size": 33.3}}}]}